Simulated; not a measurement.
{"formula": "LaIrSn", "space_group": "P-62m", "property": "Mössbauer parameters", "of": {"nucleus": "193Ir"}, "method": {"name": "r²SCAN", "program": "dft", "known_error": "These runs use's own PAW data, which differ from the ground state's."}, "notes": ["Spin–orbit coupling is left out, which can move the gradients at and beside Ir and Sn. In our tests it moved some heavy elements' by next to nothing, and Bi's in Bi₂Se₃ by over half."], "values": {"sites": {"Ir1": {"isomer_shift_mm_per_s": -0.05, "quadrupole_splitting_mm_per_s": 0.01, "Vzz_1e21_V_per_m2": 0.078, "asymmetry": 0, "Vzz_axis": "along c"}, "Ir2": {"isomer_shift_mm_per_s": 1.09, "quadrupole_splitting_mm_per_s": 5.72, "Vzz_1e21_V_per_m2": 37.1, "asymmetry": 0, "Vzz_axis": "along c"}}, "mean_isomer_shift_mm_per_s": 0.71}, "structure": {"cell": {"a": 7.516, "c": 4.242}, "sites": [["La", "3f", 0.4167, 0, 0], ["Ir", "1a", 0, 0, 0], ["Ir", "2d", "1/3", "2/3", 0.5], ["Sn", "3g", 0.7544, 0, 0.5]], "relaxed_in": "r²SCAN", "starting_structure": "a calculated one from the Materials Project"}, "ground_state": {"method": "r²SCAN", "program": "dft", "energy_above_hull_meV_per_atom": 0, "magnetic_order": "none"}, "notes_on_the_results": {"notes": ["The parameters are for atoms at rest. Velocities are for the γ ray of 73 keV. The splitting has the sign of eQVzz, for the ground level's tabulated quadrupole moment Q of +751 mb (Stone, IAEA, INDC(NDS)-0833, 2021). A site's number counts its element's sites in the structure's order.", "By Löwdin's projections in the DFT code, Ir1's d orbitals hold 8.10 electrons, and dxy + dx²−y² − (dxz + dyz)/2 − dz² is +0.14, with z along the axis of Vzz; Ir2's d orbitals hold 8.17 electrons, and dxy + dx²−y² − (dxz + dyz)/2 − dz² is −0.03, with z along the axis of Vzz. These counts move charge from anions to cations, so they compare only between sites with like neighbours, and to about 0.03 electron. A positive imbalance makes Vzz more positive, but uneven p orbitals, which aren't counted, often outweigh it.", "The isomer shift is against Ir metal, from the density at the nucleus by a straight line that is fitted to the measured shifts of 7 sites. So few sites make the known error itself unsure, and five of them are complex ions, which we calculated in salts of our own choice."]}, "run_times": {"this_property": ["r²SCAN single point with electric field gradients (9 atoms, 2,299 k-points): 3.0 min on 4 vCPUs (Intel Xeon).", "r²SCAN single point with electric field gradients on a coarser k-mesh as a check (9 atoms, 1,215 k-points): 62 s on 4 vCPUs (Intel Xeon).", "r²SCAN single point (9 atoms, 588 k-points): 42 s on 4 vCPUs (AMD EPYC).", "Together these used 19 vCPU-minutes."]}}